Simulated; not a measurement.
{"material": "amorphous Ta₇₂Ga₁₇Hf₁₁ oxide", "nominal_atomic_percent": {"Ga": 5.19, "Hf": 3.36, "O": 69.47, "Ta": 21.98}, "how_its_cells_were_made": "The learned potential PET-MAD-S 1.6 cooled 6 melts of about 100 atoms (starting temperature 4200 to 4400 K) at 93 to 98 K/ps, with its pressure corrected to DFT's, to 45% of their starting temperature, and then to 300 K in a few ps. VASP, in r²SCAN+rVV10 without spin, then relaxed each glass's atoms and volume at 0 K. Springs kept the hot anions from pairing. So fast a quench leaves more disorder than a real glass has, and the composition may really crystallise or unmix.", "cell": "Number 2 of 6. One cell's values scatter about the glass's.", "atoms_in_the_cell": {"Ga": 5, "Hf": 4, "O": 68, "Ta": 21}, "structure": {"method": "A learned potential's quench, last relaxed in r²SCAN+rVV10 by our DFT code.", "cubic_cell_side_angstrom": 10.901, "positions_angstrom": {"Ga": [[5.19, 1.73, 9.85], [4.42, 10.81, 4.79], [0.02, 0.03, 2.23], [3.22, 8.12, 5.37], [5.66, 10.28, 0.88]], "Hf": [[5.26, 10.01, 8.29], [6.79, 5.01, 9.65], [3.41, 4.41, 10.63], [7.65, 6.86, 4.54]], "O": [[10.74, 2.91, 10.8], [10.47, 9.8, 6.39], [1.62, 1.26, 7.82], [9.75, 10.9, 3.64], [6.85, 9.0, 7.79], [6.73, 4.09, 5.07], [1.34, 0.68, 10.39], [6.29, 6.48, 6.0], [6.33, 10.09, 10.04], [7.44, 10.22, 1.4], [8.32, 0.21, 6.3], [8.57, 8.03, 6.16], [3.38, 6.44, 4.74], [5.0, 5.79, 8.33], [7.56, 1.59, 4.13], [6.24, 6.44, 3.07], [6.29, 1.27, 8.4], [2.17, 3.56, 9.29], [4.26, 4.91, 1.55], [0.23, 1.25, 5.71], [8.28, 2.91, 1.71], [4.13, 8.35, 6.99], [8.58, 2.66, 6.6], [0.05, 6.56, 10.39], [2.42, 6.22, 7.26], [0.95, 4.0, 6.46], [5.06, 8.62, 1.59], [9.4, 5.42, 5.67], [5.91, 6.29, 0.05], [0.37, 6.81, 2.26], [8.67, 0.52, 9.36], [1.84, 8.71, 0.28], [5.15, 3.57, 10.02], [10.03, 10.46, 0.73], [3.85, 9.19, 3.97], [3.92, 0.48, 9.26], [9.87, 4.96, 8.35], [10.52, 7.43, 7.77], [8.59, 5.48, 10.78], [3.06, 7.22, 1.97], [9.59, 3.06, 4.35], [0.68, 1.76, 2.33], [1.3, 4.56, 3.86], [2.88, 0.23, 5.66], [3.01, 2.69, 0.92], [10.18, 2.42, 8.31], [3.08, 2.91, 3.39], [8.01, 3.2, 9.91], [1.55, 8.79, 5.73], [10.55, 4.34, 2.09], [5.45, 1.35, 0.74], [2.91, 6.38, 10.12], [8.87, 8.39, 10.07], [8.57, 5.3, 3.31], [1.74, 9.72, 8.31], [6.9, 8.74, 4.41], [3.96, 4.21, 6.12], [5.96, 3.37, 2.73], [7.68, 6.4, 8.56], [9.7, 7.49, 4.12], [1.47, 9.9, 2.67], [3.6, 10.47, 0.86], [6.75, 3.91, 7.83], [3.99, 8.75, 9.42], [1.75, 4.89, 0.94], [0.75, 6.44, 5.2], [5.57, 10.52, 6.18], [4.78, 0.78, 3.26]], "Ta": [[4.54, 2.33, 2.25], [5.08, 6.62, 1.69], [10.01, 4.03, 6.78], [1.57, 3.34, 2.26], [10.56, 7.96, 5.95], [5.75, 4.79, 6.48], [2.32, 5.12, 5.58], [9.41, 6.77, 9.16], [7.34, 9.53, 6.07], [3.65, 7.06, 8.39], [10.48, 5.72, 3.66], [2.49, 10.14, 9.96], [3.08, 9.16, 2.14], [1.3, 10.76, 6.55], [8.08, 2.04, 8.4], [0.92, 2.19, 9.26], [7.73, 3.33, 3.57], [9.37, 1.2, 4.97], [9.38, 3.89, 0.62], [8.44, 10.1, 10.74], [1.4, 6.79, 0.69]]}}, "density": {"method": "The volume that VASP's r²SCAN+rVV10 gave after the learned potential's quench.", "known_error": "It was 4% from the measured density (root mean square) in 45 oxide glasses and dense films.", "g_per_cm3": 7.63}, "thermal_conductivity": {"method": "Calculated by the harmonic theory of Allen and Feldman, in r²SCAN+rVV10 without spin, by our plane-wave PAW DFT code. That relaxed the cell's atoms again at its volume, to 0.003 eV/Å, and found its force constants by perturbation theory, at 500 eV and Γ. They were interpolated to 4×4×4 wavevectors, with the long-ranged forces of the Born charges. A mode's diffusivity sums its couplings to the others by the heat flux, and we gave that sum's delta function a Gaussian's standard deviation of 1.1 meV, which is four spacings of the lower half of the modes. The modes have Bose–Einstein statistics, and the structure is frozen at every temperature. Anharmonicity, the long free paths of sound waves, any electrons' heat and a film's interfaces are left out.", "known_error": "It usually reads low, and it failed its check on films. For about 55 bulk oxide glasses at room temperature, it gave a median 0.8 of the measured value, and 0.65 to 1.1 for eight in ten. About a quarter of those were measured as diffusivities, which we multiplied by our own heat capacities. For 19 oxide and nitride films the median was 0.8 too, but that range was 0.5 to 1.6, and it predicted the changes between one laboratory's films no better than assuming none. In–Zn and In–Ga–Zn oxides read 0.45 to 0.75, and no oxide of Hf or Zr could be checked. Other temperatures are nearly unchecked, and the cold values can be much lower still, as Si₃N₄'s was at 100 K.", "cautions": ["Some of these results are doubtful; see the notes after them."], "at_300_k_w_per_m_k": 0.699, "along_x_y_and_z_at_300_k_w_per_m_k": [0.715, 0.723, 0.659], "by_temperature_w_per_m_k": {"100 K": 0.365, "150 K": 0.489, "200 K": 0.58, "250 K": 0.648, "300 K": 0.699, "400 K": 0.765, "500 K": 0.805, "600 K": 0.829}, "notes_on_the_results": {"cautions": ["In this cell, some interpolated modes away from Γ are imaginary, and are left out."]}}, "dielectric_response": {"method": "Perturbation theory in r²SCAN+rVV10 by our DFT code, on a shifted 2×2×2 mesh, with the ions' part from the harmonic modes at Γ. One soft mode can dominate that part in a cell.", "known_error": "These weren't themselves checked against measurements. In 356 oxide cells both constants were a median 2% above those of a method in VASP, whose static constant erred by about 25% against measured oxides. That one was 1.6 to 1.8 times too high for five of nine films with much La or Zr, and only 0.4 to 0.6 of the four highest measured constants, those of Nb₂O₅, SrTa₂O₆, LaLuO₃ and a bismuth borate.", "electronic_dielectric_constant": 4.22, "static_dielectric_constant": 17.7, "mean_born_charges_e": {"Ga": 3.35, "Hf": 5.18, "O": -2.4, "Ta": 5.97}}, "run_times": ["r²SCAN+rVV10 relaxation, perturbation theory with a field and Allen–Feldman sums in our DFT code (98 atoms): 662 s on 16 vCPUs (AMD EPYC)."]}